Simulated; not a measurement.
{"formula": "W2(PO4)3", "space_group": "R-3", "property": "relaxed structure and formation energy", "method": {"name": "r²SCAN+U (U = 3 eV on W)", "program": "dft", "known_error": "On oxides and halides with a U in our tests, it missed measured formation enthalpies by 0.03 eV per atom and volumes by 1% on average. Its competing phases and elements may have used one too. Put on one zero, their energies agreed within 0.13 meV per atom in nine of ten, but about one magnetic run in fifty ended in another state."}, "notes": ["The values with spin–orbit coupling rest on a further run, with no atom moved and the spins started along c. All the others leave it out.", "The hull is built from a list of measured and predicted phases of these elements, in the same method. Most of those were relaxed by a learned potential and then loosely by DFT, which in a few left the potential's cell as it was.", "The energies of the metals with a U, and of O₂, F₂ and Cl₂, each have a shift that is fitted to measured formation enthalpies.", "A label such as W1 counts that element's sites, in the structure's order.", "The formation energy is relative to W's fitted energy, black P (measured enthalpies usually start from red P or else from white P, which lies higher) and O₂'s fitted energy.", "Our list of phases has no other structure of this formula, so none was compared.", "The relaxed crystal is itself among the listed phases, one from the Materials Project.", "The formation energy isn't corrected for spin–orbit coupling.", "The gap in r²SCAN+U may be too narrow, but a U on Mo or W can also open a gap in a crystal that is really a metal.", "The magnetic orders were compared without spin–orbit coupling, which is strong on W, and can change which is lowest.", "r²SCAN+U can choose the wrong magnetic order, or give one to a crystal that really has none."], "caution": "Some of these results are doubtful; see the notes after them.", "structure": {"cell": {"a": 8.573, "c": 22.267}, "sites": [["W", "6c", 0, 0, 0.1421], ["W", "6c", 0, 0, 0.3549], ["P", "18f", 0.0019, 0.2835, 0.7504], ["O", "18f", -0.0028, 0.8131, 0.9082], ["O", "18f", 0.0085, 0.8137, 0.1901], ["O", "18f", 0.07, 0.2216, 0.4059], ["O", "18f", 0.0682, 0.212, 0.7]], "relaxed_in": "r²SCAN+U (U = 3 eV on W)", "before_relaxation": {"source": "a calculated one from the Materials Project", "space_group": "R-3", "cell": {"a": 8.705, "c": 22.745}, "sites": [["W", "6c", 0, 0, 0.1438], ["W", "6c", 0, 0, 0.3544], ["P", "18f", 0.0019, 0.2846, 0.7501], ["O", "18f", 0.0021, 0.8154, 0.9069], ["O", "18f", 0.0142, 0.8174, 0.1919], ["O", "18f", 0.0638, 0.2192, 0.4059], ["O", "18f", 0.066, 0.2144, 0.6996]]}}, "values": {"formation_energy_eV_per_atom": -2.326, "energy_above_hull_meV_per_atom": 6, "band_gap_eV": 1.6, "gap_is_direct": true, "least_direct_gap_eV": 1.6, "density_g_per_cm3": 4.59, "volume_Å3_per_atom": 13.89, "magnetic_order": "antiferromagnetic", "kind_of_order_is_decided_in_this_method": true, "net_moment_μB_per_formula_unit": 0.0, "band_gap_with_spin_orbit_eV": 1.39, "dimensions_of_bonding": 3, "is_polar": false, "nearest_neighbours_Å": {"P–O": 1.52, "W–O": 1.94}, "neighbours": {"W1": "6 O (3 at 1.94 and 3 at 1.95 Å) [WO₆ octahedron, angles 87 to 93°]", "W2": "6 O (3 at 2.02 and 3 at 2.03 Å) [WO₆ octahedron]", "P": "4 O (2 at 1.52 and 2 at 1.54 Å)", "O1, O2, O3 and O4": "1 P at 1.52 to 1.54 Å and 1 W at 1.94 to 2.03 Å (P–O–W 144 to 154°)"}, "lowest_mixture_of_other_formulas": [{"formula": "WP2O7", "space_group": "P2_1", "share_of_atoms": 0.588, "formation_energy_eV_per_atom": -2.334, "structure_is_from": "the Materials Project"}, {"formula": "WO(PO4)", "space_group": "P2_12_12_1", "share_of_atoms": 0.412, "formation_energy_eV_per_atom": -2.329, "structure_is_from": "the Materials Project"}], "energy_above_that_mixture_meV_per_atom": 6}, "notes_on_the_results": {"notes": ["DFT reaches this structure both by itself and after a learned potential has taken the relaxation's first steps. No distortion of lower symmetry was looked for, except any that an order of spins or orbitals brings, so the crystal may be unstable against one.", "Through its 6 O, each W shares corners with 6 P. Through its 4 O, P shares corners with 4 W.", "Occupations of the d shells' natural orbitals, out of 1 for each spin, with U = 3 eV on W: W1, majority 0.97, 0.35 × 2, 0.28 × 2 and minority 0.33 × 2, 0.25 × 2, 0.19; W2, majority 0.97 × 2, 0.30 × 2, 0.22 and minority 0.28 × 2, 0.17, 0.13 × 2.", "The electrons with a U may settle in several states, and this is the lowest that a search found in this cell.", "The band gap is direct, at a point near k = (0.73, −0.36, 0.01). Here k is in the reciprocal axes of the conventional cell."]}, "run_times": {"relaxation_and_ground_state": ["The learned potential PET-MAD, first guess at the structure, which DFT may not use (34 atoms): 14 s on 4 vCPUs (Intel Xeon).", "r²SCAN+U single point, 2 runs (34 atoms, 25 k-points): 17 s (light settings) and 45 s (spin-polarised) on 4 vCPUs.", "r²SCAN+U search for the lowest filling of the orbitals, 3 runs (34 atoms, 9 k-points, spin-polarised, light settings): 19 s to 8.0 min each on 4 vCPUs, summing to 13 min.", "r²SCAN+U single point, 18 runs (spin-polarised): from 11 s (34 atoms, 25 k-points) to 1.9 min (34 atoms, 98 k-points) on 4 vCPUs, summing to 14 min.", "r²SCAN+U single point, 12 runs (spin-polarised): from 9 s (34 atoms, 25 k-points, light settings) to 39 s (68 atoms, 16 k-points, light settings) on 16 vCPUs (AMD EPYC), summing to 4.4 min.", "r²SCAN+U single point, 2 runs (spin-polarised): 4 s (34 atoms, 98 k-points) and 4 s (68 atoms, 16 k-points, light settings) on one H100 GPU.", "r²SCAN+U relaxation (34 atoms, 50 k-points, spin-polarised, 14 steps): 82 s on 16 vCPUs (Intel Xeon).", "r²SCAN+U relaxation (34 atoms, 16 k-points, spin-polarised, 7 steps): 5 s on one H100 GPU.", "r²SCAN+U single point with band energies, 2 runs (34 atoms, spin-polarised): 23 s (16 k-points, bands at 13 k-points) and 72 s (98 k-points, bands at 45 k-points) on 16 vCPUs.", "r²SCAN+U single point with band energies (34 atoms, 98 k-points, bands at 31 k-points, spin-polarised): 3.2 min on 4 vCPUs (Intel Xeon 6975P-C).", "r²SCAN+U+SOC single point with band energies, 2 runs (34 atoms, 16 k-points): 2.0 min (bands at 13 k-points) and 42 min (with a search for the band edges over many further k-points) on 16 vCPUs.", "Together these used 16 vCPU-hours and 12 s of an H100."]}}